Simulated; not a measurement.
{"fragment": "TiCl2", "formula": "TiCl2", "face": "Al₃Ti(110)", "about": "Part of a network of reactions for the thermal atomic layer deposition of Al3Ti on itself. The slab was cut from the crystal at rev-vdW-DF2's lattice (a = 3.833, c = 8.610 Å), and is 8.1 Å thick, with its lowest 57% of atoms held and Al outermost. In rev-vdW-DF2 it had the lowest surface energy of 23 endings of 9 low-index faces that aren't polar, each in its smallest cell, at chemical potentials midway between those of the film's equilibria with its two neighbouring solids. In rev-vdW-DF2's tests of this slab with Cl, CO and an adatom, a finer k-mesh than the energies' moved an energy of adsorption by up to 0.03 eV (1.9%), a wider cell (where the site was the same) by 0.007 eV (0.5%), and more held layers by 0.07 eV (4.5%), where the percentages are of those energies' mean size.", "method": "Plane-wave PAW DFT. rev-vdW-DF2 made the structures and vibrations, from starts that learned potentials proposed, and r²SCAN+rVV10, optB88-vdW and RPBE are single points on those structures. optB88-vdW is close kin to rev-vdW-DF2, so their agreement shows little, and RPBE has no dispersion, so it binds large fragments too weakly. A star marks what is adsorbed. Each fragment is alone in its cell on a clean face, where a film that grows is crowded and rough. Energies are electronic, with no zero-point energy unless they say so. The slab is Al66Ti18, with its lowest 48 atoms held, in a cell of 1.40 nm² by 25 Å, with a dipole correction. Its k-mesh is 2×2 shifted for structures and 3×3 shifted for energies, which are extrapolated from a Gaussian smearing of 0.2 eV. Each energy had a search for lower electronic states. rev-vdW-DF2's also tested for a magnet, and the other methods have spin only where it found one. Free molecules and solids were relaxed in rev-vdW-DF2 too, in cells and meshes of their own, and each method has one cutoff for them and the slab. Atoms count as bonded within 1.22 times the sum of their covalent radii plus 0.1 Å, and hollows of different stacking aren't told apart. Wavenumbers are with the slab held still, so by the reduced mass the stretch of a bond to one of its atoms is too low, by up to about half where that atom is much the lighter.", "search": "The learned potential PET-MAD relaxed 112 starts, which were made by docking it at random sites. It then tried 64 changes to the lowest. Another learned potential relaxed 144 more starts. DFT relaxed 5 of the proposed structures.", "known_errors": ["Against 9 binding energies of H, O and small molecules on Ru, Rh and Ir, derived from measurements, the mean absolute error was 0.33 eV (29% of the mean size) in rev-vdW-DF2, 0.49 (43%) in r²SCAN+rVV10, 0.33 (29%) in optB88-vdW and 0.29 (25%) in RPBE. In rev-vdW-DF2, all of them were too strong. RPBE's error is mostly that of NH₃ and two alkanes, which it binds too weakly or not at all. In rev-vdW-DF2, 7 differences between them of over 0.2 eV (0.61 on average) were 25% off, and 100% had the right sign. So rev-vdW-DF2 missed our pass mark (0.2 eV and 25%, with differences under 50% off and 85% right in sign). Trends between faces are barely tested. No measured case had a halogen, a precursor or a large ligand, or was on Mo or a compound.", "In all 26 whole reactions that were checked against tabulated enthalpies (of metal halides, carbonyls and RuO₄), all four methods put the way from the gaseous precursor to the film too far uphill, by a mean 1.6 to 1.9 eV a molecule (47% to 57% of the mean size). Their spread doesn't show this error, and how it's shared among the steps is unknown.", "A random 75 early fragments were searched again, about three times as hard and from another seed. In rev-vdW-DF2 that found a state over 0.1 eV lower (3% of a mean formation energy) in 6 of them, by at most 0.8 eV. The larger ones among them had had about 50 to 65 starts on PET-MAD, where later ones have 112."], "formation_energy_eV": {"reaction": "Ti(solid) + 2 HCl(g) → TiCl2* + H2(g)", "rev-vdW-DF2": -3.61, "r²SCAN+rVV10": -3.96, "optB88-vdW": -3.75, "RPBE": -3.06, "range": "0.90 eV, 25% of their mean size (0.35 eV without RPBE)", "signs": "agree"}, "in_rev-vdW-DF2": {"bonded": "Ti to 4 Al and 1 Ti; Cl to 1 Al (×2)", "bonds_to_the_slab_Å": {"Ti1–Ti(s)": [2.61], "Ti1–Al(s)": [2.84, 2.85, 2.9, 2.9], "Cl2–Al(s)": [2.51], "Cl3–Al(s)": [2.51]}, "own_bonds_Å": {"Ti1–Cl2": 2.33, "Ti1–Cl3": 2.33}, "bader_charge_e": -0.47, "bader_charges_e": {"Ti1": 1.01, "Cl2": -0.74, "Cl3": -0.74}, "work_function_eV": {"clean": 4.3, "with_it": 4.42}, "d_band_centre_of_the_bonded_atoms_when_clean_eV": 1.23, "moment_of_the_cell_μB": 0.63, "largest_move_of_a_slab_atom_Å": 0.08, "wavenumbers_cm-1": "57 58 82 117 120 149 167 308 369", "poses_and_their_eV_above_it_on_the_structures_mesh": [["Ti to 4 Al and 1 Ti; Cl to 1 Al (×2)", 0.0], ["Ti to 4 Al and 1 Ti; Cl to 1 Al (×2)", 0.22], ["Ti to 5 Al; Cl to 1 Al (×2)", 0.25]], "structure_Å": "Ti1 0.00 0.00 1.31; Cl2 1.52 1.38 2.41; Cl3 -1.52 -1.38 2.41; Ti(s) 0.00 0.00 -1.30; Al(s) -1.40 -2.20 0.05; Al(s) 1.41 2.20 0.05; Al(s) 1.37 -2.15 0.04; Al(s) -1.37 2.15 0.05"}, "run_times": ["a search for a fragment's poses with the learned potential PET-MAD (87 atoms): 703 s on 16 vCPUs (Intel Xeon).", "relaxations with a learned potential, and not DFT (87 atoms): 20 s on one shared H100.", "rev-vdW-DF2 relaxation of a slab, 6 runs (84 to 87 atoms): 22 to 460 s each on 16 vCPUs (AMD EPYC, Intel Xeon).", "rev-vdW-DF2 single point on a slab, with a search for lower electronic states, 3 runs (84 to 87 atoms): 16 to 228 s each on 16 vCPUs (AMD EPYC).", "r²SCAN+rVV10 single point on a slab, with a search for lower electronic states, 2 runs (84 to 87 atoms): 87 to 790 s each on 16 vCPUs (AMD EPYC).", "optB88-vdW single point on a slab, with a search for lower electronic states, 2 runs (84 to 87 atoms): 23 to 116 s each on 16 vCPUs (AMD EPYC).", "RPBE single point on a slab, with a search for lower electronic states, 2 runs (84 to 87 atoms): 21 to 113 s each on 16 vCPUs (AMD EPYC).", "rev-vdW-DF2 force constants of an adsorbate by finite differences in the DFT code (87 atoms): 365 s on 16 vCPUs (AMD EPYC)."]}